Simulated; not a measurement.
{"formula": "PtCuAgIn", "space_group": "F-43m", "property": "optical response and colour of a metal", "method": {"name": "r²SCAN", "program": "dft", "known_error": "In our tests on 21 metals, its reflectance near 633 nm missed the measured one by 4 percentage points in the median, but by 19 to 28 in copper, TiN and AuAl₂, and in an earlier test by 38 in VN."}, "notes": ["The spectrum is that of independent particles, without local fields or spin–orbit coupling. The free electrons' damping isn't calculated, but taken as 0.1 eV. The transitions between bands are smeared by 0.1 eV, and their lifetimes, which would smooth peaks and dips, are left out.", "A reflectance is a flat surface's at normal incidence, and the colour is that of its mirror reflection in daylight. They and ε are means over polarisations. The film is free-standing and has that mean ε, and the sunlight is AM1.5G. The sphere is far smaller than the wavelength, and a value for a range is a mean over photon energy. The dip is the lowest clear local minimum from 390 to 750 nm, and its place is only rough.", "r²SCAN puts the filled d bands of Cu and Ag too high, so any transitions from them begin too low, in a true metal by some tenths of an eV.", "The lowest plasmon is taken as the first energy at which ε₁ rises through zero with an ε₂ under 2, or under 5 if that zero is sharp. The strongest peak of energy loss can lie far higher. Over 8 eV ε₁ often grazes zero, so the plasmon can be many eV wide, and another zero could have counted. Its energy hasn't been tested against measurement."], "structure": {"cell": {"a": 6.363}, "sites": [["Pt", "4a", 0, 0, 0], ["Cu", "4c", 0.25, 0.25, 0.25], ["Ag", "4b", 0.5, 0.5, 0.5], ["In", "4d", 0.75, 0.75, 0.75]], "relaxed_in": "r²SCAN", "starting_structure": "a calculated one from the Alexandria database"}, "values": {"unscreened_plasma_energy_of_free_electrons_eV": 8.07, "lowest_plasmon_eV": 11.9, "interband_onset_eV": null, "reflectance_percent": {"450 nm": 44, "550 nm": 62, "633 nm": 73, "650 nm": 78}, "permittivity_at_633_nm": {"ε1": -8.6, "ε2": 5.3}, "dip_in_reflectance": {"wavelength_nm": 400, "reflectance_percent": 30}, "interband_ε2": {"0.5 eV": 58, "0.75 eV": 27, "1 eV": 9.2, "1.25 eV": 5.1, "1.5 eV": 2.9, "2 eV": 5.1, "3 eV": 5.2, "5 eV": 5.2}, "plasmonic_quality_−ε1/ε2_at_633_nm": 1.6, "colour_CIELAB": {"L*": 83, "a*": 0, "b*": 18, "C*": 18}, "sunlight_absorbed_by_an_opaque_piece_percent": 23, "daylight_through_a_10_nm_film_percent": 49, "absorption_of_a_small_sphere_in_water_um2_per_um3": {"400 to 700 nm": 36, "700 to 1350 nm": 1.4}, "mean_interband_ε2_from_800_to_2500_nm": 17}, "ground_state": {"method": "r²SCAN", "program": "dft", "energy_above_hull_meV_per_atom": 116, "magnetic_order": "none"}, "notes_on_the_results": {"notes": ["The mean ε₁ first rises through zero at 3.00 eV, but with an ε₂ of 5.4 that is too damped to count as a plasmon. The lowest zero that is sharp, or has little loss, is the plasmon at 11.90 eV.", "Up to 8 eV, the mean ε₂ of the transitions between bands has local peaks of 69 at 0.4 eV and 8.6 at 3.6 eV. It is already over 1 at 0.3 eV, the lowest energy that is looked at, so no onset is given. A clear window, in which it stays under 1 just above the plasmon, is looked for only where the plasmon lies under 5 eV.", "Between 0.5 and 5 eV, a small sphere of it in water absorbs with its most prominent peak at 2.76 eV, where its cross-section for each volume is 53 μm² per μm³ and ε is −2.3 + 5.3i. By 5 eV that cross-section has risen further, to 76. The sphere's plasmon needs ε₁ near −3.5 and a small ε₂."]}, "run_times": {"this_property": ["r²SCAN single point with independent-particle optics (4 atoms, 1,024 k-points, 62 bands, k·p interpolation between the k-points): 33 s on 4 vCPUs (Intel Xeon)."]}}